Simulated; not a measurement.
{"formula": "NaSO2", "space_group": "P2/c", "property": "large polarons", "method": {"name": "r²SCAN, by Fröhlich's model and Feynman's solution of it, from the band masses, the Born charges and the vibrations at Γ", "program": "dft", "known_error": "In our tests on six simple semiconductors and halides, the electrons' coupling lay within 20% of the value that follows from measurements in five (listed by Devreese, arXiv:cond-mat/0004497) and was half of it in CuCl (whose measured phonon we took from memory), and holes, edges of d or f bands and compounds of Pb, Bi or Po weren't tested."}, "notes": ["Masses are in electron masses, at the polar phonons' energy from each band edge, and α is the Fröhlich coupling. The model leaves out short-range forces, which can trap a carrier whatever its α.", "Here k is in the reciprocal vectors of the cell that is given.", "The remaining notes are on the crystal's structure and ground state.", "The gap in r²SCAN is typically 20 to 30% too narrow, by our tests."], "caution": "Some of these results are doubtful; see the notes after them.", "structure": {"cell": {"a": 6.414, "b": 6.438, "c": 6.588, "beta": 119.54}, "sites": [["Na", "4g", 0.237, 0.1506, 0.0212], ["S", "4g", 0.3073, 0.3474, 0.5705], ["O", "4g", 0.1801, 0.1895, 0.6428], ["O", "4g", 0.3833, 0.2414, 0.413]], "relaxed_in": "r²SCAN", "starting_structure": "a measured one from the Crystallography Open Database"}, "values": {"electron_frohlich_coupling": 7.47, "electron_polaron_binding_meV": null, "electron_polaron_mass_m_e": null, "hole_frohlich_coupling": 7.09, "hole_polaron_binding_meV": null, "hole_polaron_mass_m_e": null, "mean_longitudinal_polar_phonon_meV": 36}, "ground_state": {"method": "r²SCAN", "program": "dft", "energy_above_hull_meV_per_atom": 185, "magnetic_order": "none"}, "notes_on_the_results": {"notes": ["ε∞ is 2.84 and ε₀ is 6.14, and 1/ε∞ − 1/ε₀, as a mean over directions, is 0.190. The longitudinal polar modes that screen most lie between 13 and 134 meV. One mean stands for them only roughly.", "Electrons, at a point near k = (0.5, 0.4, 0): the conductivity mass is 1.8, and α uses ⟨√m⟩² = 2.9, over 2 bands. Summed over the polar modes, α is 7.47, and with a mean phonon of 35 meV the length √(ħ/2mω) is 6.1 Å. The polaron is bound by 310 meV, and its mass is 300. With the band's anisotropy, the coupling is taken to add to the polaron's mass as α = 10.81 would in a round band. The bands' mixing, which is left out, would make the polaron heavier. By direction and band, the masses run from about 0.67 to 13 or more, so one mass stands for them only roughly. The polaron's binding and mass count as no value, since so strongly coupled a carrier may well trap itself and hop, which a large polaron's model doesn't describe.", "Holes, at the zone-boundary point k = (0.5, 0.5, 0): the conductivity mass is 2.6, and α uses ⟨√m⟩² = 3.0. Summed over the polar modes, α is 7.09, and with a mean phonon of 36 meV the length √(ħ/2mω) is 6.0 Å. The polaron is bound by 295 meV, and its mass is 64. By direction and band, the masses run from about 1.4 to 6.2 or more, so one mass stands for them only roughly. The polaron's binding and mass count as no value, since so strongly coupled a carrier may well trap itself and hop, which a large polaron's model doesn't describe."]}, "run_times": {"this_property": ["r²SCAN DFPT Γ-point phonons, permittivity and Born charges with their ground state (16 atoms, 72 k-points, further k-points of its own for the field's response): 26 s on 16 vCPUs (AMD EPYC).", "r²SCAN single point with band energies, 2 runs (16 atoms, 36 k-points): 7 s (bands at 196 k-points) and 7 s (bands at 105 k-points) on 16 vCPUs (AMD EPYC).", "Together these used 11 vCPU-minutes."]}}